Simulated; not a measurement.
{"formula": "SiC", "space_group": "P3m1", "property": "infrared spectrum", "method": {"name": "r²SCAN, from the harmonic vibrations at Γ and the Born charges", "program": "dft", "known_error": "In our tests of r²SCAN on 200 measured infrared and Raman lines of 41 crystals, half of the frequencies were within 1.6% and nine in ten within 7%, soft ones worst, but no intensity was compared with a measurement."}, "notes": ["By symmetry, the optical modes are 53A1 + 53E, seen in both Raman and infrared spectra.", "Only a few kinds of bond are examined in naming a mode's motion, so it may also stretch others.", "The lines are at their harmonic, transverse frequencies. Stability away from Γ wasn't calculated. Intensities are areas, averaged over directions and for a mole of the formula as it's written. A relative one has the largest as 100. Brackets give the direction of the field that is absorbed. Only the main shares of the kinetic energy are given.", "The remaining notes are on the crystal's structure and ground state.", "The gap in r²SCAN is typically 20 to 30% too narrow, by our tests."], "values": {"infrared_active_lines": 106, "strongest_line_cm-1": 800, "its_intensity_km_per_mol": 1564, "total_intensity_km_per_mol": 2587, "highest_polar_longitudinal_frequency_cm-1": 978, "lines": [{"frequency_cm-1": 36, "symmetry": "E (⊥ c)", "relative_intensity": 0, "raman_active": true, "kinetic_energy": "Si 70%, C 30%"}, {"frequency_cm-1": 36, "symmetry": "E (⊥ c)", "relative_intensity": 0, "raman_active": true, "kinetic_energy": "Si 70%, C 30%"}, {"frequency_cm-1": 65, "symmetry": "A1 (∥ c)", "relative_intensity": 0, "raman_active": true, "kinetic_energy": "Si 70%, C 30%"}, {"frequency_cm-1": 65, "symmetry": "A1 (∥ c)", "relative_intensity": 0, "raman_active": true, "kinetic_energy": "Si 70%, C 30%"}, {"frequency_cm-1": 71, "symmetry": "E (⊥ c)", "relative_intensity": 0, "raman_active": true, "kinetic_energy": "Si 70%, C 30%"}, {"frequency_cm-1": 71, "symmetry": "E (⊥ c)", "relative_intensity": 0, "raman_active": true, "kinetic_energy": "Si 70%, C 30%"}, {"frequency_cm-1": 104, "symmetry": "E (⊥ c)", "relative_intensity": 0, "raman_active": true, "kinetic_energy": "Si 71%, C 29%"}, {"frequency_cm-1": 104, "symmetry": "E (⊥ c)", "relative_intensity": 0, "raman_active": true, "kinetic_energy": "Si 71%, C 29%"}, {"frequency_cm-1": 130, "symmetry": "A1 (∥ c)", "relative_intensity": 0, "raman_active": true, "kinetic_energy": "Si 70%, C 30%"}, {"frequency_cm-1": 130, "symmetry": "A1 (∥ c)", "relative_intensity": 0, "raman_active": true, "kinetic_energy": "Si 70%, C 30%"}, {"frequency_cm-1": 134, "symmetry": "E (⊥ c)", "relative_intensity": 0, "raman_active": true, "kinetic_energy": "Si 71%, C 29%"}, {"frequency_cm-1": 135, "symmetry": "E (⊥ c)", "relative_intensity": 0, "raman_active": true, "kinetic_energy": "Si 71%, C 29%"}, {"frequency_cm-1": 161, "symmetry": "E (⊥ c)", "relative_intensity": 0, "raman_active": true, "kinetic_energy": "Si 72%, C 28%"}, {"frequency_cm-1": 164, "symmetry": "E (⊥ c)", "relative_intensity": 0, "raman_active": true, "kinetic_energy": "Si 72%, C 28%"}, {"frequency_cm-1": 187, "symmetry": "E (⊥ c)", "relative_intensity": 0, "raman_active": true, "kinetic_energy": "Si 72%, C 28%"}, {"frequency_cm-1": 188, "symmetry": "E (⊥ c)", "relative_intensity": 0, "raman_active": true, "kinetic_energy": "Si 72%, C 28%"}, {"frequency_cm-1": 194, "symmetry": "A1 (∥ c)", "relative_intensity": 0, "raman_active": true, "kinetic_energy": "Si 71%, C 29%"}, {"frequency_cm-1": 194, "symmetry": "A1 (∥ c)", "relative_intensity": 0, "raman_active": true, "kinetic_energy": "Si 71%, C 29%"}, {"frequency_cm-1": 208, "symmetry": "E (⊥ c)", "relative_intensity": 0, "raman_active": true, "kinetic_energy": "Si 73%, C 27%"}, {"frequency_cm-1": 209, "symmetry": "E (⊥ c)", "relative_intensity": 0, "raman_active": true, "kinetic_energy": "Si 73%, C 27%"}, {"frequency_cm-1": 225, "symmetry": "E (⊥ c)", "relative_intensity": 0, "raman_active": true, "kinetic_energy": "Si 73%, C 27%"}, {"frequency_cm-1": 228, "symmetry": "E (⊥ c)", "relative_intensity": 0, "raman_active": true, "kinetic_energy": "Si 73%, C 27%"}, {"frequency_cm-1": 241, "symmetry": "E (⊥ c)", "relative_intensity": 0, "raman_active": true, "kinetic_energy": "Si 74%, C 26%"}, {"frequency_cm-1": 243, "symmetry": "E (⊥ c)", "relative_intensity": 0, "raman_active": true, "kinetic_energy": "Si 74%, C 26%"}, {"frequency_cm-1": 254, "symmetry": "E (⊥ c)", "relative_intensity": 0, "raman_active": true, "kinetic_energy": "Si 74%, C 26%"}, {"frequency_cm-1": 254, "symmetry": "E (⊥ c)", "relative_intensity": 0, "raman_active": true, "kinetic_energy": "Si 74%, C 26%"}, {"frequency_cm-1": 255, "symmetry": "A1 (∥ c)", "relative_intensity": 0, "raman_active": true, "kinetic_energy": "Si 72%, C 28%"}, {"frequency_cm-1": 255, "symmetry": "A1 (∥ c)", "relative_intensity": 0, "raman_active": true, "kinetic_energy": "Si 72%, C 28%"}, {"frequency_cm-1": 262, "symmetry": "E (⊥ c)", "relative_intensity": 0, "raman_active": true, "kinetic_energy": "Si 74%, C 26%"}, {"frequency_cm-1": 263, "symmetry": "E (⊥ c)", "relative_intensity": 0, "raman_active": true, "kinetic_energy": "Si 74%, C 26%"}, {"frequency_cm-1": 268, "symmetry": "E (⊥ c)", "relative_intensity": 0, "raman_active": true, "kinetic_energy": "Si 75%, C 25%"}, {"frequency_cm-1": 268, "symmetry": "E (⊥ c)", "relative_intensity": 0, "raman_active": true, "kinetic_energy": "Si 75%, C 25%"}, {"frequency_cm-1": 271, "symmetry": "E (⊥ c)", "relative_intensity": 0, "raman_active": true, "kinetic_energy": "Si 75%, C 25%"}, {"frequency_cm-1": 271, "symmetry": "E (⊥ c)", "relative_intensity": 0, "raman_active": true, "kinetic_energy": "Si 75%, C 25%"}, {"frequency_cm-1": 313, "symmetry": "A1 (∥ c)", "relative_intensity": 0, "raman_active": true, "kinetic_energy": "Si 73%, C 27%"}, {"frequency_cm-1": 315, "symmetry": "A1 (∥ c)", "relative_intensity": 0, "raman_active": true, "kinetic_energy": "Si 73%, C 27%"}, {"frequency_cm-1": 369, "symmetry": "A1 (∥ c)", "relative_intensity": 0, "raman_active": true, "kinetic_energy": "Si 74%, C 26%"}, {"frequency_cm-1": 370, "symmetry": "A1 (∥ c)", "relative_intensity": 0, "raman_active": true, "kinetic_energy": "Si 74%, C 26%"}, {"frequency_cm-1": 421, "symmetry": "A1 (∥ c)", "relative_intensity": 0, "raman_active": true, "kinetic_energy": "Si 76%, C 24%"}, {"frequency_cm-1": 422, "symmetry": "A1 (∥ c)", "relative_intensity": 0, "raman_active": true, "kinetic_energy": "Si 76%, C 24%"}, {"frequency_cm-1": 467, "symmetry": "A1 (∥ c)", "relative_intensity": 0, "raman_active": true, "kinetic_energy": "Si 79%, C 21%"}, {"frequency_cm-1": 471, "symmetry": "A1 (∥ c)", "relative_intensity": 0, "raman_active": true, "kinetic_energy": "Si 79%, C 21%"}, {"frequency_cm-1": 511, "symmetry": "A1 (∥ c)", "relative_intensity": 0, "raman_active": true, "kinetic_energy": "Si 82%, C 18%"}, {"frequency_cm-1": 514, "symmetry": "A1 (∥ c)", "relative_intensity": 0, "raman_active": true, "kinetic_energy": "Si 82%, C 18%"}, {"frequency_cm-1": 549, "symmetry": "A1 (∥ c)", "relative_intensity": 0, "raman_active": true, "kinetic_energy": "Si 86%"}, {"frequency_cm-1": 550, "symmetry": "A1 (∥ c)", "relative_intensity": 0, "raman_active": true, "kinetic_energy": "Si 86%"}, {"frequency_cm-1": 579, "symmetry": "A1 (∥ c)", "relative_intensity": 0, "raman_active": true, "kinetic_energy": "Si 91%"}, {"frequency_cm-1": 581, "symmetry": "A1 (∥ c)", "relative_intensity": 0, "raman_active": true, "kinetic_energy": "Si 91%"}, {"frequency_cm-1": 602, "symmetry": "A1 (∥ c)", "relative_intensity": 0, "raman_active": true, "kinetic_energy": "Si 96%"}, {"frequency_cm-1": 602, "symmetry": "A1 (∥ c)", "relative_intensity": 0, "raman_active": true, "kinetic_energy": "Si 96%"}, {"frequency_cm-1": 614, "symmetry": "A1 (∥ c)", "relative_intensity": 0, "raman_active": true, "kinetic_energy": "Si 99%"}, {"frequency_cm-1": 614, "symmetry": "A1 (∥ c)", "relative_intensity": 0, "raman_active": true, "kinetic_energy": "Si 99%"}, {"frequency_cm-1": 769, "symmetry": "E (⊥ c)", "relative_intensity": 0, "raman_active": true, "kinetic_energy": "C 75%, Si 25%", "motion": "stretches Si–C"}, {"frequency_cm-1": 769, "symmetry": "E (⊥ c)", "relative_intensity": 0, "raman_active": true, "kinetic_energy": "C 74%, Si 26%", "motion": "stretches Si–C"}, {"frequency_cm-1": 770, "symmetry": "E (⊥ c)", "relative_intensity": 0, "raman_active": true, "kinetic_energy": "C 74%, Si 26%", "motion": "stretches Si–C"}, {"frequency_cm-1": 770, "symmetry": "E (⊥ c)", "relative_intensity": 0, "raman_active": true, "kinetic_energy": "C 74%, Si 26%", "motion": "stretches Si–C"}, {"frequency_cm-1": 770, "symmetry": "E (⊥ c)", "relative_intensity": 0, "raman_active": true, "kinetic_energy": "C 74%, Si 26%", "motion": "stretches Si–C"}, {"frequency_cm-1": 771, "symmetry": "E (⊥ c)", "relative_intensity": 0, "raman_active": true, "kinetic_energy": "C 74%, Si 26%", "motion": "stretches Si–C"}, {"frequency_cm-1": 772, "symmetry": "E (⊥ c)", "relative_intensity": 0, "raman_active": true, "kinetic_energy": "C 74%, Si 26%", "motion": "stretches Si–C"}, {"frequency_cm-1": 773, "symmetry": "E (⊥ c)", "relative_intensity": 0, "raman_active": true, "kinetic_energy": "C 74%, Si 26%", "motion": "stretches Si–C"}, {"frequency_cm-1": 774, "symmetry": "E (⊥ c)", "relative_intensity": 0, "raman_active": true, "kinetic_energy": "C 73%, Si 27%", "motion": "stretches Si–C"}, {"frequency_cm-1": 775, "symmetry": "E (⊥ c)", "relative_intensity": 0, "raman_active": true, "kinetic_energy": "C 73%, Si 27%", "motion": "stretches Si–C"}, {"frequency_cm-1": 781, "symmetry": "E (⊥ c)", "relative_intensity": 0, "raman_active": true, "kinetic_energy": "C 74%, Si 26%", "motion": "stretches Si–C"}, {"frequency_cm-1": 782, "symmetry": "E (⊥ c)", "relative_intensity": 0, "raman_active": true, "kinetic_energy": "C 74%, Si 26%", "motion": "stretches Si–C"}, {"frequency_cm-1": 784, "symmetry": "E (⊥ c)", "relative_intensity": 0, "raman_active": true, "kinetic_energy": "C 73%, Si 27%", "motion": "stretches Si–C"}, {"frequency_cm-1": 784, "symmetry": "E (⊥ c)", "relative_intensity": 0, "raman_active": true, "kinetic_energy": "C 73%, Si 27%", "motion": "stretches Si–C"}, {"frequency_cm-1": 787, "symmetry": "E (⊥ c)", "relative_intensity": 0, "raman_active": true, "kinetic_energy": "C 73%, Si 27%", "motion": "stretches Si–C"}, {"frequency_cm-1": 787, "symmetry": "E (⊥ c)", "relative_intensity": 0, "raman_active": true, "kinetic_energy": "C 73%, Si 27%", "motion": "stretches Si–C"}, {"frequency_cm-1": 789, "symmetry": "A1 (∥ c)", "relative_intensity": 57, "raman_active": true, "kinetic_energy": "C 70%, Si 30%", "motion": "stretches Si–C"}, {"frequency_cm-1": 790, "symmetry": "E (⊥ c)", "relative_intensity": 0, "raman_active": true, "kinetic_energy": "C 72%, Si 28%", "motion": "stretches Si–C"}, {"frequency_cm-1": 791, "symmetry": "E (⊥ c)", "relative_intensity": 0, "raman_active": true, "kinetic_energy": "C 72%, Si 28%", "motion": "stretches Si–C"}, {"frequency_cm-1": 793, "symmetry": "E (⊥ c)", "relative_intensity": 0, "raman_active": true, "kinetic_energy": "C 71%, Si 29%", "motion": "stretches Si–C"}, {"frequency_cm-1": 794, "symmetry": "E (⊥ c)", "relative_intensity": 0, "raman_active": true, "kinetic_energy": "C 71%, Si 29%", "motion": "stretches Si–C"}, {"frequency_cm-1": 796, "symmetry": "E (⊥ c)", "relative_intensity": 0, "raman_active": true, "kinetic_energy": "C 71%, Si 29%", "motion": "stretches Si–C"}, {"frequency_cm-1": 796, "symmetry": "E (⊥ c)", "relative_intensity": 0, "raman_active": true, "kinetic_energy": "C 71%, Si 29%", "motion": "stretches Si–C"}, {"frequency_cm-1": 798, "symmetry": "E (⊥ c)", "relative_intensity": 0, "raman_active": true, "kinetic_energy": "C 70%, Si 30%", "motion": "stretches Si–C"}, {"frequency_cm-1": 798, "symmetry": "E (⊥ c)", "relative_intensity": 0, "raman_active": true, "kinetic_energy": "C 70%, Si 30%", "motion": "stretches Si–C"}, {"frequency_cm-1": 800, "symmetry": "E (⊥ c)", "relative_intensity": 8, "raman_active": true, "kinetic_energy": "C 70%, Si 30%", "motion": "stretches Si–C"}, {"frequency_cm-1": 800, "symmetry": "E (⊥ c)", "relative_intensity": 0, "raman_active": true, "kinetic_energy": "C 70%, Si 30%", "motion": "stretches Si–C"}, {"frequency_cm-1": 800, "symmetry": "E (⊥ c)", "relative_intensity": 100, "raman_active": true, "kinetic_energy": "C 70%, Si 30%", "motion": "stretches Si–C"}, {"frequency_cm-1": 845, "symmetry": "A1 (∥ c)", "relative_intensity": 0, "raman_active": true, "kinetic_energy": "C 99%", "motion": "stretches Si–C"}, {"frequency_cm-1": 846, "symmetry": "A1 (∥ c)", "relative_intensity": 0, "raman_active": true, "kinetic_energy": "C 99%", "motion": "stretches Si–C"}, {"frequency_cm-1": 852, "symmetry": "A1 (∥ c)", "relative_intensity": 0, "raman_active": true, "kinetic_energy": "C 96%", "motion": "stretches Si–C"}, {"frequency_cm-1": 852, "symmetry": "A1 (∥ c)", "relative_intensity": 0, "raman_active": true, "kinetic_energy": "C 96%", "motion": "stretches Si–C"}, {"frequency_cm-1": 863, "symmetry": "A1 (∥ c)", "relative_intensity": 0, "raman_active": true, "kinetic_energy": "C 91%", "motion": "stretches Si–C"}, {"frequency_cm-1": 864, "symmetry": "A1 (∥ c)", "relative_intensity": 0, "raman_active": true, "kinetic_energy": "C 91%", "motion": "stretches Si–C"}, {"frequency_cm-1": 878, "symmetry": "A1 (∥ c)", "relative_intensity": 0, "raman_active": true, "kinetic_energy": "C 86%", "motion": "stretches Si–C"}, {"frequency_cm-1": 878, "symmetry": "A1 (∥ c)", "relative_intensity": 0, "raman_active": true, "kinetic_energy": "C 86%", "motion": "stretches Si–C"}, {"frequency_cm-1": 892, "symmetry": "A1 (∥ c)", "relative_intensity": 0, "raman_active": true, "kinetic_energy": "C 82%, Si 18%", "motion": "stretches Si–C"}, {"frequency_cm-1": 894, "symmetry": "A1 (∥ c)", "relative_intensity": 0, "raman_active": true, "kinetic_energy": "C 82%, Si 18%", "motion": "stretches Si–C"}, {"frequency_cm-1": 907, "symmetry": "A1 (∥ c)", "relative_intensity": 0, "raman_active": true, "kinetic_energy": "C 79%, Si 21%", "motion": "stretches Si–C"}, {"frequency_cm-1": 910, "symmetry": "A1 (∥ c)", "relative_intensity": 0, "raman_active": true, "kinetic_energy": "C 79%, Si 21%", "motion": "stretches Si–C"}, {"frequency_cm-1": 922, "symmetry": "A1 (∥ c)", "relative_intensity": 0, "raman_active": true, "kinetic_energy": "C 76%, Si 24%", "motion": "stretches Si–C"}, {"frequency_cm-1": 923, "symmetry": "A1 (∥ c)", "relative_intensity": 0, "raman_active": true, "kinetic_energy": "C 76%, Si 24%", "motion": "stretches Si–C"}, {"frequency_cm-1": 935, "symmetry": "A1 (∥ c)", "relative_intensity": 0, "raman_active": true, "kinetic_energy": "C 74%, Si 26%", "motion": "stretches Si–C"}, {"frequency_cm-1": 936, "symmetry": "A1 (∥ c)", "relative_intensity": 0, "raman_active": true, "kinetic_energy": "C 74%, Si 26%", "motion": "stretches Si–C"}, {"frequency_cm-1": 944, "symmetry": "A1 (∥ c)", "relative_intensity": 0, "raman_active": true, "kinetic_energy": "C 73%, Si 27%", "motion": "stretches Si–C"}, {"frequency_cm-1": 949, "symmetry": "A1 (∥ c)", "relative_intensity": 0, "raman_active": true, "kinetic_energy": "C 73%, Si 27%", "motion": "stretches Si–C"}, {"frequency_cm-1": 955, "symmetry": "A1 (∥ c)", "relative_intensity": 0, "raman_active": true, "kinetic_energy": "C 72%, Si 28%", "motion": "stretches Si–C"}, {"frequency_cm-1": 957, "symmetry": "A1 (∥ c)", "relative_intensity": 0, "raman_active": true, "kinetic_energy": "C 72%, Si 28%", "motion": "stretches Si–C"}, {"frequency_cm-1": 963, "symmetry": "A1 (∥ c)", "relative_intensity": 0, "raman_active": true, "kinetic_energy": "C 71%, Si 29%", "motion": "stretches Si–C"}, {"frequency_cm-1": 964, "symmetry": "A1 (∥ c)", "relative_intensity": 0, "raman_active": true, "kinetic_energy": "C 71%, Si 29%", "motion": "stretches Si–C"}, {"frequency_cm-1": 968, "symmetry": "A1 (∥ c)", "relative_intensity": 0, "raman_active": true, "kinetic_energy": "C 70%, Si 30%", "motion": "stretches Si–C"}, {"frequency_cm-1": 968, "symmetry": "A1 (∥ c)", "relative_intensity": 0, "raman_active": true, "kinetic_energy": "C 71%, Si 29%", "motion": "stretches Si–C"}, {"frequency_cm-1": 971, "symmetry": "A1 (∥ c)", "relative_intensity": 0, "raman_active": true, "kinetic_energy": "C 70%, Si 30%", "motion": "stretches Si–C"}, {"frequency_cm-1": 971, "symmetry": "A1 (∥ c)", "relative_intensity": 0, "raman_active": true, "kinetic_energy": "C 70%, Si 30%", "motion": "stretches Si–C"}]}, "measured": ["Measured on SiC (phase not stated): zone-centre LO phonon 950 cm⁻¹.", "Measured on SiC (3C, F-43m): zone-centre LO phonon 972 cm⁻¹ (bulk value).", "Measured on SiC (cubic, F-43m): zone-centre LO phonon 972 cm⁻¹."], "structure": {"cell": {"a": 3.078, "c": 67.986}, "sites": [["Si", "1a", 0, 0, 0], ["Si", "1a", 0, 0, 0.0741], ["Si", "1a", 0, 0, 0.1482], ["Si", "1a", 0, 0, 0.2963], ["Si", "1a", 0, 0, 0.3704], ["Si", "1a", 0, 0, 0.5185], ["Si", "1a", 0, 0, 0.5926], ["Si", "1a", 0, 0, 0.7408], ["Si", "1a", 0, 0, 0.8519], ["Si", "1b", "1/3", "2/3", 0.0371], ["Si", "1b", "1/3", "2/3", 0.1852], ["Si", "1b", "1/3", "2/3", 0.2593], ["Si", "1b", "1/3", "2/3", 0.4074], ["Si", "1b", "1/3", "2/3", 0.4815], ["Si", "1b", "1/3", "2/3", 0.6296], ["Si", "1b", "1/3", "2/3", 0.7037], ["Si", "1b", "1/3", "2/3", 0.7778], ["Si", "1b", "1/3", "2/3", 0.926], ["Si", "1c", "2/3", "1/3", 0.1111], ["Si", "1c", "2/3", "1/3", 0.2222], ["Si", "1c", "2/3", "1/3", 0.3333], ["Si", "1c", "2/3", "1/3", 0.4445], ["Si", "1c", "2/3", "1/3", 0.5556], ["Si", "1c", "2/3", "1/3", 0.6667], ["Si", "1c", "2/3", "1/3", 0.8148], ["Si", "1c", "2/3", "1/3", 0.8889], ["Si", "1c", "2/3", "1/3", 0.963], ["C", "1a", 0, 0, 0.0278], ["C", "1a", 0, 0, 0.1019], ["C", "1a", 0, 0, 0.176], ["C", "1a", 0, 0, 0.3241], ["C", "1a", 0, 0, 0.3982], ["C", "1a", 0, 0, 0.5463], ["C", "1a", 0, 0, 0.6204], ["C", "1a", 0, 0, 0.7686], ["C", "1a", 0, 0, 0.8797], ["C", "1b", "1/3", "2/3", 0.0649], ["C", "1b", "1/3", "2/3", 0.213], ["C", "1b", "1/3", "2/3", 0.2871], ["C", "1b", "1/3", "2/3", 0.4352], ["C", "1b", "1/3", "2/3", 0.5093], ["C", "1b", "1/3", "2/3", 0.6574], ["C", "1b", "1/3", "2/3", 0.7315], ["C", "1b", "1/3", "2/3", 0.8056], ["C", "1b", "1/3", "2/3", 0.9538], ["C", "1c", "2/3", "1/3", 0.139], ["C", "1c", "2/3", "1/3", 0.2501], ["C", "1c", "2/3", "1/3", 0.3612], ["C", "1c", "2/3", "1/3", 0.4723], ["C", "1c", "2/3", "1/3", 0.5834], ["C", "1c", "2/3", "1/3", 0.6945], ["C", "1c", "2/3", "1/3", 0.8426], ["C", "1c", "2/3", "1/3", 0.9167], ["C", "1c", "2/3", "1/3", 0.9908]], "relaxed_in": "r²SCAN", "starting_structure": "a calculated one from the Materials Project"}, "ground_state": {"method": "r²SCAN", "program": "dft", "energy_above_hull_meV_per_atom": 0, "magnetic_order": "none"}, "notes_on_the_results": {"notes": ["The Born charges, as means over directions and each element's atoms, are 2.73 for Si and −2.73 for C."]}, "run_times": {"this_property": ["r²SCAN DFPT Γ-point phonons, permittivity and Born charges with their ground state (54 atoms, 64 k-points, further k-points of its own for the field's response): 4.0 min on 16 vCPUs (AMD EPYC)."]}}